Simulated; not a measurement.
{"material": "amorphous Hf₀.₈Ba₀.₂O₁.₈ on InP", "family": "amorphous insulators on silicon, germanium and other cubic channels", "design": {"channel": "InP", "host": "Hf", "guest": "Ba", "share": 0.2, "nitrogen": 0}, "what": "one periodic stack of amorphous Hf₀.₈Ba₀.₂O₁.₈ and InP(001), with two interfaces", "formula": "Ba10Hf40In48O102P40", "method": "A stack is periodic, with two abrupt interfaces on InP(001), and has no native oxide, interlayer, hydrogen or fixed charge. Both of the channel's faces end in In. The insulator has just enough extra anions to take the electrons of the faces' cut bonds. The insulator was melted and quenched between the faces by the learned potential PET-MAD, with every mass set to 25 u, under restraints that keep the channel whole, its back bonds free of anions, the anions apart and the film unpolarised. Then r²SCAN relaxed it for up to about eight steps at one k-point, with the channel's inner planes held, and lined up the two sides by the potentials at their atoms. The insulator's edges are medians over 6 cells of the glass alone, which PET-MAD quenched and r²SCAN relaxed. They are from PBE0 with 1/ε∞ of exact exchange, in one snapshot of PET-MAD's zero-point and 300 K vibrations. The channel's edges are HSE06's at r²SCAN's lattice, with the valence edge raised as spin–orbit coupling raises r²SCAN's. The code is our DFT code, but for the channel's lattice and spin–orbit shift and the glass's ε∞, which are VASP's.", "check_against_measurements": {"summary": "This method failed its check, against internal photoemission from one group on 12 channels and photoemission from seven groups on silicon. Between channels, a change in the insulator's conduction edge over the channel's valence edge was 0.68 eV off (root mean square), where 0.5 was allowed and predicting no change gives 0.70. A change of insulator was 0.69 eV off for electrons, against 0.64, and 0.87 for holes, against 0.92. Without silica, both were about twice as far off as predicting no change. Against internal photoemission, the conduction edges of insulators other than silica lay 0.5 eV too low on silicon, on average, and 0.5 eV too high on germanium. Barriers for holes were 0.7 eV too high on average, and Al₂O₃'s and HfO₂'s on silicon 0.9 to 2.3 eV too high. Nine of the alloy channels weren't compared, SiGe among them. The channel's gap, which the barrier for electrons subtracts, is unchecked, as are the density, the permittivity and the bonds.", "properties": {}}, "caveats": ["The potential feels no long-range field, and it sets where the ions near the interface end up, and so the interface's dipole. Melting eight pairs again in r²SCAN moved their mean barriers by up to 0.7 eV, and the standard errors leave that out.", "A stack has a gap if r²SCAN gives it over 0.3 eV at its one k-point. The others are averaged in, and the mean is unsound if they are the majority.", "By our own rule, a cell is partly crystallised if its cations' strongest Bragg peak is over half a perfect crystal's. Glassy ones have 0.15 to 0.4 of it, and some lie between.", "The hybrid's gaps of these glasses can miss those of real films by about 2 eV either way. Silica's is 9.9 eV against a measured 8.9 (Afanas'ev and Stesmans, 2000)."], "this_stack": {"electron_barrier_ev": 2.857, "hole_barrier_ev": 1.969, "r2scan_gap_at_one_k_point_ev": 1.867}, "mean_of_all_stacks": {"electron_barrier_ev": 2.68, "hole_barrier_ev": 2.147, "percent_with_a_gap": 100.0}, "partly_crystallised": false, "strongest_bragg_peak_of_the_cations": 0.201, "mean_atom_of_the_channel_faces": {"bonds_to_insulator_anions": 2.375, "bonds_to_insulator_cations": 0.062, "bonds_along_the_face": 0.0, "share_with_under_four_bonds": 0.0}, "largest_force_left_ev_angstrom": 0.175, "quench_ps": 13.8, "structure_from_learned_potential": {"lattice_angstrom": [[11.81, 0.0, 0.0], [0.0, 11.81, 0.0], [0.0, 0.0, 34.475]], "sites_fractional": [["In", 0.9973, 0.0029, 0.4205], ["In", 0.2216, 0.2204, 0.4311], ["In", 0.9801, 0.5013, 0.4345], ["In", 0.284, 0.7679, 0.43], ["In", 0.4776, 0.9959, 0.4222], ["In", 0.7603, 0.2632, 0.4332], ["In", 0.5094, 0.5135, 0.4213], ["In", 0.7619, 0.7941, 0.4358], ["P", 0.125, 0.3823, 0.3922], ["P", 0.365, 0.1342, 0.3823], ["P", 0.1307, 0.869, 0.3867], ["P", 0.3794, 0.6351, 0.3811], ["P", 0.6377, 0.3793, 0.3853], ["P", 0.8687, 0.1338, 0.3832], ["P", 0.6242, 0.8793, 0.3861], ["P", 0.8688, 0.6366, 0.3899], ["In", 0.0039, 0.2568, 0.3437], ["In", 0.2472, 0.9979, 0.3416], ["In", 1.0, 0.7474, 0.3438], ["In", 0.2495, 0.5, 0.3439], ["In", 0.5037, 0.2555, 0.3427], ["In", 0.7496, 0.002, 0.3419], ["In", 0.5068, 0.755, 0.3406], ["In", 0.7578, 0.5082, 0.3427], ["P", 0.125, 0.125, 0.2997], ["P", 0.375, 0.375, 0.2997], ["P", 0.125, 0.625, 0.2997], ["P", 0.375, 0.875, 0.2997], ["P", 0.625, 0.125, 0.2997], ["P", 0.875, 0.375, 0.2997], ["P", 0.625, 0.625, 0.2997], ["P", 0.875, 0.875, 0.2997], ["In", 0.0, 0.0, 0.2569], ["In", 0.25, 0.25, 0.2569], ["In", 0.0, 0.5, 0.2569], ["In", 0.25, 0.75, 0.2569], ["In", 0.5, 0.0, 0.2569], ["In", 0.75, 0.25, 0.2569], ["In", 0.5, 0.5, 0.2569], ["In", 0.75, 0.75, 0.2569], ["P", 0.125, 0.375, 0.2141], ["P", 0.375, 0.125, 0.2141], ["P", 0.125, 0.875, 0.2141], ["P", 0.375, 0.625, 0.2141], ["P", 0.625, 0.375, 0.2141], ["P", 0.875, 0.125, 0.2141], ["P", 0.625, 0.875, 0.2141], ["P", 0.875, 0.625, 0.2141], ["In", 0.0, 0.25, 0.1713], ["In", 0.25, 0.0, 0.1713], ["In", 0.0, 0.75, 0.1713], ["In", 0.25, 0.5, 0.1713], ["In", 0.5, 0.25, 0.1713], ["In", 0.75, 0.0, 0.1713], ["In", 0.5, 0.75, 0.1713], ["In", 0.75, 0.5, 0.1713], ["P", 0.125, 0.125, 0.1285], ["P", 0.375, 0.375, 0.1285], ["P", 0.125, 0.625, 0.1285], ["P", 0.375, 0.875, 0.1285], ["P", 0.625, 0.125, 0.1285], ["P", 0.875, 0.375, 0.1285], ["P", 0.625, 0.625, 0.1285], ["P", 0.875, 0.875, 0.1285], ["In", 0.9981, 0.0041, 0.0845], ["In", 0.2484, 0.2539, 0.0843], ["In", 0.0073, 0.4963, 0.0853], ["In", 0.261, 0.7406, 0.0846], ["In", 0.4994, 0.9997, 0.0855], ["In", 0.7544, 0.2453, 0.0868], ["In", 0.4922, 0.5056, 0.0865], ["In", 0.7478, 0.7515, 0.0865], ["P", 0.1349, 0.3832, 0.0378], ["P", 0.3822, 0.1305, 0.0409], ["P", 0.1446, 0.8807, 0.0448], ["P", 0.3671, 0.6077, 0.0376], ["P", 0.6213, 0.3742, 0.0488], ["P", 0.8713, 0.1276, 0.0421], ["P", 0.6126, 0.8645, 0.042], ["P", 0.8828, 0.6302, 0.0452], ["In", 0.0034, 0.2636, 0.9974], ["In", 0.2393, 0.0264, 1.0], ["In", 0.0008, 0.7776, 0.007], ["In", 0.2555, 0.4796, 0.9787], ["In", 0.4977, 0.2706, 0.0008], ["In", 0.7479, 0.9771, 0.0017], ["In", 0.5145, 0.7105, 0.9978], ["In", 0.758, 0.4883, 0.0102], ["O", 0.4036, 0.5566, 0.9444], ["O", 0.4934, 0.7152, 0.73], ["O", 0.0081, 0.4385, 0.6162], ["Hf", 0.2071, 0.5475, 0.677], ["Hf", 0.0111, 0.3147, 0.6611], ["O", 0.6309, 0.2914, 0.4776], ["Ba", 0.095, 0.3824, 0.7567], ["Ba", 0.7911, 0.5297, 0.6842], ["O", 0.9154, 0.5227, 0.5571], ["Ba", 0.2929, 0.8782, 0.6009], ["O", 0.9142, 0.3454, 0.4561], ["Hf", 0.4583, 0.2536, 0.4907], ["O", 0.3891, 0.3571, 0.9658], ["O", 0.3097, 0.4284, 0.7207], ["Ba", 0.4512, 0.2755, 0.7508], ["Hf", 0.1542, 0.6768, 0.51], ["O", 0.857, 0.8269, 0.5388], ["O", 0.7478, 0.7439, 0.8886], ["Hf", 0.3953, 0.5303, 0.503], ["O", 0.799, 0.7229, 0.7501], ["O", 0.159, 0.2085, 0.619], ["O", 0.2266, 0.5662, 0.877], ["O", 0.4498, 0.7724, 0.9459], ["Ba", 0.3951, 0.9448, 0.7132], ["O", 0.8591, 0.5388, 0.9316], ["Hf", 0.2244, 1.0, 0.8979], ["O", 0.0818, 0.9418, 0.9227], ["O", 0.7282, 0.8502, 0.9548], ["Hf", 0.0115, 0.6091, 0.6058], ["Hf", 0.3445, 0.4766, 0.8372], ["Hf", 0.0391, 0.5828, 0.9249], ["O", 0.6992, 0.0014, 0.8456], ["O", 0.0826, 0.1245, 0.4566], ["O", 0.8837, 0.9658, 0.8976], ["Hf", 0.4297, 0.412, 0.6645], ["Hf", 0.2575, 0.8947, 0.8079], ["O", 0.7245, 0.6381, 0.5533], ["O", 0.894, 0.6801, 0.6343], ["Hf", 0.6413, 0.7908, 0.7458], ["O", 0.6399, 0.5319, 0.8995], ["O", 0.6865, 0.3649, 0.5581], ["O", 0.3229, 0.9977, 0.9469], ["Hf", 0.8815, 0.661, 0.5248], ["O", 0.7115, 0.047, 0.5418], ["Hf", 0.6991, 0.2243, 0.5258], ["Ba", 0.2473, 0.3816, 0.5764], ["O", 0.864, 0.2787, 0.5353], ["O", 0.9799, 0.5043, 0.8707], ["O", 0.2761, 0.0208, 0.6561], ["O", 0.6116, 0.6345, 0.6266], ["O", 0.6685, 0.8832, 0.4854], ["O", 0.0013, 0.9884, 0.7429], ["O", 0.3849, 0.5924, 0.67], ["O", 0.5818, 0.0106, 0.9241], ["Hf", 0.8279, 0.6978, 0.8054], ["O", 0.8367, 0.3493, 0.9831], ["O", 0.0981, 0.1094, 0.9786], ["O", 0.4184, 0.2449, 0.6725], ["O", 0.8773, 0.3331, 0.6892], ["Hf", 0.7099, 0.9325, 0.8986], ["Hf", 0.7739, 0.2521, 0.9411], ["O", 0.8901, 0.9074, 0.4559], ["Ba", 0.0556, 0.7765, 0.7374], ["Hf", 0.0009, 0.8674, 0.871], ["Ba", 0.7341, 0.8099, 0.6076], ["O", 0.0111, 0.6131, 0.4828], ["O", 0.1879, 0.4874, 0.8112], ["O", 0.9585, 0.0676, 0.5302], ["Hf", 0.1332, 0.0894, 0.7512], ["O", 0.6465, 0.7438, 0.8068], ["Hf", 0.9608, 0.0371, 0.9488], ["O", 0.6243, 0.9484, 0.7644], ["O", 0.5285, 0.0797, 0.4705], ["O", 0.1702, 0.7476, 0.8101], ["O", 0.8106, 0.1424, 0.4789], ["O", 0.6633, 0.6178, 0.9793], ["Hf", 0.259, 0.1777, 0.6693], ["Hf", 0.0626, 0.1471, 0.5751], ["O", 0.659, 0.7909, 0.6885], ["O", 0.4941, 0.1221, 0.8097], ["O", 0.97, 0.6119, 0.7946], ["O", 0.3917, 0.9709, 0.5344], ["O", 0.5183, 0.6255, 0.4702], ["O", 0.4191, 0.872, 0.7984], ["Hf", 0.2586, 0.9975, 0.5045], ["O", 0.9495, 0.2091, 0.9374], ["Hf", 0.6158, 0.7059, 0.5142], ["Ba", 0.0682, 0.3014, 0.8819], ["O", 0.212, 0.9173, 0.7539], ["O", 0.4159, 0.4054, 0.4569], ["Hf", 0.0994, 0.6123, 0.8332], ["O", 0.2287, 0.1616, 0.8822], ["Hf", 0.4502, 0.9155, 0.9153], ["O", 0.747, 0.5703, 0.8346], ["O", 0.2603, 0.5738, 0.5385], ["O", 0.4271, 0.3797, 0.8783], ["Hf", 0.3944, 0.5686, 0.7377], ["Hf", 0.3443, 0.1631, 0.8367], ["Hf", 0.6175, 0.5053, 0.5861], ["O", 0.1783, 0.0351, 0.5549], ["O", 0.4918, 0.4273, 0.6123], ["O", 0.5589, 0.8427, 0.8728], ["O", 0.187, 0.8395, 0.5024], ["O", 0.7958, 0.3186, 0.8879], ["O", 0.5348, 0.1717, 0.5359], ["O", 0.0877, 0.2597, 0.5349], ["O", 0.7565, 0.4547, 0.6188], ["O", 0.5141, 0.583, 0.5421], ["O", 0.5287, 0.4726, 0.7095], ["Hf", 0.8644, 0.3782, 0.5839], ["Hf", 0.5177, 0.7039, 0.6673], ["O", 0.3879, 0.0101, 0.8673], ["O", 0.2499, 0.0755, 0.8021], ["Hf", 0.8046, 0.4825, 0.8806], ["O", 0.1877, 0.6451, 0.9504], ["O", 0.2899, 0.1365, 0.7268], ["O", 0.1297, 0.9505, 0.8489], ["O", 0.4465, 0.8344, 0.6475], ["O", 0.6093, 0.3088, 0.9495], ["O", 0.3455, 0.9176, 0.4528], ["O", 0.104, 0.2105, 0.6987], ["Hf", 0.9676, 0.2156, 0.494], ["O", 0.4039, 0.3731, 0.5273], ["O", 0.0443, 0.7103, 0.8819], ["O", 0.2945, 0.832, 0.892], ["O", 0.1515, 0.6511, 0.6352], ["O", 0.3073, 0.1656, 0.4816], ["Hf", 0.8332, 0.9669, 0.5087], ["O", 0.0427, 0.1875, 0.7854], ["O", 0.1036, 0.4353, 0.9441], ["O", 0.5683, 0.8323, 0.5486], ["O", 0.4423, 0.6219, 0.8671], ["O", 0.7648, 0.673, 0.4805], ["O", 0.9362, 0.2319, 0.6095], ["O", 0.238, 0.6409, 0.7261], ["O", 0.9048, 0.8388, 0.8236], ["O", 0.3274, 0.315, 0.8139], ["Hf", 0.6024, 0.6738, 0.859], ["Ba", 0.8608, 0.0614, 0.7884], ["Hf", 0.3185, 0.6726, 0.9116], ["O", 0.0427, 0.698, 0.5555], ["Hf", 0.5502, 0.9661, 0.8184], ["O", 0.9196, 0.9297, 0.9908], ["O", 0.777, 0.0833, 0.9515], ["O", 0.0644, 0.4674, 0.6901], ["O", 0.9481, 0.7121, 0.9546], ["Hf", 0.7771, 0.6941, 0.9438], ["O", 0.2712, 0.6314, 0.4681], ["Hf", 0.5021, 0.4333, 0.9238], ["O", 0.4315, 0.5263, 0.7918], ["O", 0.2637, 0.4084, 0.6477], ["Hf", 0.5583, 0.9882, 0.5202]]}, "structure_after_r2scan": {"lattice_angstrom": [[11.81, 0.0, 0.0], [0.0, 11.81, 0.0], [0.0, 0.0, 34.475]], "sites_fractional": [["In", 0.9927, 0.9969, 0.4208], ["In", 0.2173, 0.2141, 0.4303], ["In", 0.9764, 0.4949, 0.4348], ["In", 0.2767, 0.7592, 0.4316], ["In", 0.472, 0.9911, 0.421], ["In", 0.7563, 0.2561, 0.4331], ["In", 0.5052, 0.5101, 0.4212], ["In", 0.7576, 0.7846, 0.4361], ["P", 0.1229, 0.3793, 0.3924], ["P", 0.3622, 0.1326, 0.3815], ["P", 0.128, 0.8647, 0.387], ["P", 0.3761, 0.6324, 0.3813], ["P", 0.6367, 0.3775, 0.3857], ["P", 0.8669, 0.13, 0.3831], ["P", 0.622, 0.875, 0.3862], ["P", 0.8677, 0.6327, 0.3901], ["In", 0.0019, 0.2544, 0.3441], ["In", 0.2445, 0.9943, 0.3419], ["In", 0.9976, 0.7452, 0.344], ["In", 0.2477, 0.4974, 0.3441], ["In", 0.5029, 0.2548, 0.3429], ["In", 0.7471, 0.9987, 0.3421], ["In", 0.5044, 0.7522, 0.3408], ["In", 0.7561, 0.5063, 0.3428], ["P", 0.125, 0.125, 0.2997], ["P", 0.375, 0.375, 0.2997], ["P", 0.125, 0.625, 0.2997], ["P", 0.375, 0.875, 0.2997], ["P", 0.625, 0.125, 0.2997], ["P", 0.875, 0.375, 0.2997], ["P", 0.625, 0.625, 0.2997], ["P", 0.875, 0.875, 0.2997], ["In", 0.0, 0.0, 0.2569], ["In", 0.25, 0.25, 0.2569], ["In", 0.0, 0.5, 0.2569], ["In", 0.25, 0.75, 0.2569], ["In", 0.5, 0.0, 0.2569], ["In", 0.75, 0.25, 0.2569], ["In", 0.5, 0.5, 0.2569], ["In", 0.75, 0.75, 0.2569], ["P", 0.125, 0.375, 0.2141], ["P", 0.375, 0.125, 0.2141], ["P", 0.125, 0.875, 0.2141], ["P", 0.375, 0.625, 0.2141], ["P", 0.625, 0.375, 0.2141], ["P", 0.875, 0.125, 0.2141], ["P", 0.625, 0.875, 0.2141], ["P", 0.875, 0.625, 0.2141], ["In", 0.0, 0.25, 0.1713], ["In", 0.25, 0.0, 0.1713], ["In", 0.0, 0.75, 0.1713], ["In", 0.25, 0.5, 0.1713], ["In", 0.5, 0.25, 0.1713], ["In", 0.75, 0.0, 0.1713], ["In", 0.5, 0.75, 0.1713], ["In", 0.75, 0.5, 0.1713], ["P", 0.125, 0.125, 0.1285], ["P", 0.375, 0.375, 0.1285], ["P", 0.125, 0.625, 0.1285], ["P", 0.375, 0.875, 0.1285], ["P", 0.625, 0.125, 0.1285], ["P", 0.875, 0.375, 0.1285], ["P", 0.625, 0.625, 0.1285], ["P", 0.875, 0.875, 0.1285], ["In", 0.9994, 0.0018, 0.0844], ["In", 0.2492, 0.2518, 0.0844], ["In", 0.0078, 0.4949, 0.0853], ["In", 0.2584, 0.7425, 0.0846], ["In", 0.5003, 0.998, 0.0854], ["In", 0.7549, 0.2447, 0.0869], ["In", 0.4919, 0.5056, 0.0866], ["In", 0.7492, 0.7499, 0.0858], ["P", 0.1316, 0.3772, 0.0385], ["P", 0.3803, 0.1262, 0.0403], ["P", 0.1439, 0.8812, 0.0434], ["P", 0.3631, 0.6071, 0.0385], ["P", 0.6218, 0.3748, 0.0494], ["P", 0.8679, 0.1213, 0.0427], ["P", 0.61, 0.8604, 0.0417], ["P", 0.8857, 0.6295, 0.0444], ["In", 0.9966, 0.2546, 0.9996], ["In", 0.2365, 0.026, 0.9974], ["In", 0.0026, 0.7768, 0.0041], ["In", 0.2544, 0.4799, 0.9827], ["In", 0.4966, 0.2697, 0.0024], ["In", 0.7461, 0.9694, 0.0003], ["In", 0.5099, 0.7071, 0.9976], ["In", 0.7584, 0.4878, 0.01], ["O", 0.3974, 0.5544, 0.9464], ["O", 0.484, 0.6952, 0.7298], ["O", 0.9891, 0.4197, 0.6201], ["Hf", 0.2047, 0.5063, 0.6787], ["Hf", 0.9951, 0.2844, 0.6614], ["O", 0.6266, 0.2851, 0.4771], ["Ba", 0.1302, 0.334, 0.7595], ["Ba", 0.7791, 0.5027, 0.6861], ["O", 0.9072, 0.5089, 0.5589], ["Ba", 0.3025, 0.8845, 0.5971], ["O", 0.9122, 0.3373, 0.4552], ["Hf", 0.4538, 0.2475, 0.4901], ["O", 0.3849, 0.3563, 0.9685], ["O", 0.3193, 0.4, 0.7213], ["Ba", 0.4671, 0.2599, 0.7511], ["Hf", 0.1477, 0.6675, 0.5111], ["O", 0.8527, 0.8167, 0.5389], ["O", 0.7447, 0.7354, 0.8871], ["Hf", 0.3876, 0.5221, 0.5025], ["O", 0.7899, 0.7035, 0.7496], ["O", 0.1521, 0.1952, 0.6172], ["O", 0.2183, 0.5586, 0.8785], ["O", 0.4431, 0.7697, 0.9465], ["Ba", 0.3992, 0.947, 0.7107], ["O", 0.8542, 0.5323, 0.933], ["Hf", 0.2184, 0.9819, 0.8938], ["O", 0.074, 0.938, 0.9196], ["O", 0.7245, 0.8436, 0.9537], ["Hf", 0.0025, 0.588, 0.6069], ["Hf", 0.3382, 0.4617, 0.8388], ["Hf", 0.0344, 0.5822, 0.9255], ["O", 0.69, 0.9834, 0.8423], ["O", 0.0824, 0.1143, 0.4573], ["O", 0.8751, 0.9605, 0.8962], ["Hf", 0.4391, 0.3892, 0.6652], ["Hf", 0.2453, 0.8701, 0.801], ["O", 0.718, 0.6298, 0.5542], ["O", 0.8929, 0.6641, 0.6373], ["Hf", 0.632, 0.7703, 0.7445], ["O", 0.636, 0.5306, 0.9019], ["O", 0.6793, 0.3518, 0.5585], ["O", 0.3146, 0.993, 0.944], ["Hf", 0.8752, 0.6492, 0.5261], ["O", 0.706, 0.0379, 0.5408], ["Hf", 0.6946, 0.2142, 0.5248], ["Ba", 0.2424, 0.375, 0.5778], ["O", 0.8583, 0.2732, 0.5339], ["O", 0.9756, 0.4921, 0.8729], ["O", 0.2927, 0.0247, 0.6518], ["O", 0.5975, 0.6234, 0.6251], ["O", 0.6633, 0.8728, 0.4854], ["O", 0.9891, 0.9497, 0.735], ["O", 0.3796, 0.564, 0.6709], ["O", 0.5821, 0.0017, 0.9224], ["Hf", 0.8185, 0.6851, 0.8052], ["O", 0.8337, 0.344, 0.9852], ["O", 0.0941, 0.1075, 0.9767], ["O", 0.4323, 0.2246, 0.6758], ["O", 0.8579, 0.3034, 0.6873], ["Hf", 0.7048, 0.9191, 0.8955], ["Hf", 0.7697, 0.2502, 0.9424], ["O", 0.8852, 0.9, 0.4556], ["Ba", 0.0473, 0.7414, 0.7332], ["Hf", 0.9905, 0.8574, 0.8695], ["Ba", 0.73, 0.7939, 0.6103], ["O", 0.0049, 0.6019, 0.4841], ["O", 0.1759, 0.4587, 0.8168], ["O", 0.9518, 0.0594, 0.5295], ["Hf", 0.1178, 0.0561, 0.7419], ["O", 0.6365, 0.7321, 0.8064], ["Hf", 0.9552, 0.0357, 0.9466], ["O", 0.6151, 0.9289, 0.7616], ["O", 0.5277, 0.0725, 0.469], ["O", 0.1643, 0.7203, 0.8055], ["O", 0.8067, 0.1339, 0.4781], ["O", 0.658, 0.6144, 0.9802], ["Hf", 0.2606, 0.1759, 0.6682], ["Hf", 0.0579, 0.1371, 0.5738], ["O", 0.6475, 0.773, 0.6872], ["O", 0.4852, 0.0976, 0.8037], ["O", 0.9586, 0.5969, 0.7959], ["O", 0.3854, 0.9689, 0.5313], ["O", 0.5095, 0.6236, 0.47], ["O", 0.4083, 0.8502, 0.7975], ["Hf", 0.2506, 0.9918, 0.5016], ["O", 0.9453, 0.2091, 0.9367], ["Hf", 0.6097, 0.6976, 0.5143], ["Ba", 0.0925, 0.3056, 0.8901], ["O", 0.2073, 0.8902, 0.7462], ["O", 0.4137, 0.3993, 0.4563], ["Hf", 0.0901, 0.5939, 0.833], ["O", 0.2177, 0.1406, 0.8756], ["Hf", 0.447, 0.9115, 0.9148], ["O", 0.7383, 0.5578, 0.8351], ["O", 0.2562, 0.5668, 0.539], ["O", 0.4169, 0.3743, 0.882], ["Hf", 0.391, 0.5479, 0.7379], ["Hf", 0.3341, 0.1371, 0.8308], ["Hf", 0.6085, 0.4935, 0.5855], ["O", 0.172, 0.0254, 0.5521], ["O", 0.4853, 0.4106, 0.6112], ["O", 0.5515, 0.8283, 0.873], ["O", 0.184, 0.829, 0.501], ["O", 0.7813, 0.3143, 0.889], ["O", 0.5295, 0.1641, 0.5348], ["O", 0.0832, 0.2523, 0.5342], ["O", 0.7443, 0.4439, 0.6192], ["O", 0.5092, 0.5711, 0.5411], ["O", 0.5362, 0.4559, 0.7098], ["Hf", 0.8526, 0.3635, 0.5847], ["Hf", 0.5042, 0.6862, 0.6671], ["O", 0.3903, 0.0025, 0.8658], ["O", 0.2404, 0.0479, 0.7968], ["Hf", 0.8013, 0.4747, 0.8816], ["O", 0.1795, 0.6544, 0.9501], ["O", 0.2778, 0.1329, 0.7257], ["O", 0.1259, 0.9225, 0.8457], ["O", 0.4293, 0.8164, 0.6498], ["O", 0.6051, 0.3084, 0.9515], ["O", 0.3379, 0.9134, 0.4508], ["O", 0.0894, 0.1686, 0.6935], ["Hf", 0.9627, 0.209, 0.4936], ["O", 0.393, 0.3644, 0.5266], ["O", 0.0357, 0.7008, 0.8797], ["O", 0.2959, 0.823, 0.8902], ["O", 0.1467, 0.6032, 0.6361], ["O", 0.305, 0.1583, 0.4799], ["Hf", 0.8287, 0.9568, 0.5088], ["O", 0.03, 0.1467, 0.7777], ["O", 0.1044, 0.4413, 0.9481], ["O", 0.5574, 0.8245, 0.5481], ["O", 0.4356, 0.6072, 0.8676], ["O", 0.7599, 0.6635, 0.4812], ["O", 0.9252, 0.2126, 0.6077], ["O", 0.2293, 0.6031, 0.7271], ["O", 0.8952, 0.8281, 0.8222], ["O", 0.3304, 0.2973, 0.8141], ["Hf", 0.5943, 0.661, 0.8588], ["Ba", 0.847, 0.0274, 0.7801], ["Hf", 0.3122, 0.6665, 0.9122], ["O", 0.0366, 0.6825, 0.5569], ["Hf", 0.5406, 0.9439, 0.8164], ["O", 0.9195, 0.9281, 0.989], ["O", 0.7751, 0.0842, 0.9534], ["O", 0.068, 0.4195, 0.6937], ["O", 0.9406, 0.711, 0.9529], ["Hf", 0.7693, 0.687, 0.9429], ["O", 0.2609, 0.6186, 0.4679], ["Hf", 0.4968, 0.4311, 0.9258], ["O", 0.4237, 0.5092, 0.7926], ["O", 0.2702, 0.3659, 0.6502], ["Hf", 0.5532, 0.9804, 0.5186]]}, "definitions": "The barrier for holes is the channel's valence edge less the insulator's, and that for electrons is the insulator's conduction edge less the channel's. By our own rule, the glass's valence edge passes over one filled level for every 20 anions, which in oxides usually puts it 0.2 to 0.7 eV under the highest, and with nitrogen can put it further. Its conduction edge passes over up to as many empty levels that are spread over fewer than ten atoms.", "run_times": ["r²SCAN and HSE06 on the channel's crystal in our DFT code (8 atoms): 28 s on 16 vCPUs (AMD EPYC).", "melt, quench and vibrations of the glass with PET-MAD, 6 runs (98 atoms): 853 to 956 s each on 4 vCPUs (Intel Xeon).", "r²SCAN relaxation of the glass in our DFT code, 6 runs (98 atoms): 169 to 1,075 s each on 16 vCPUs (AMD EPYC, Intel Xeon).", "levels of the glass in our DFT code, once with HSE06 and twice with dielectric-dependent PBE0, 6 runs (98 atoms): 490 to 875 s each on 16 vCPUs (AMD EPYC, Intel Xeon).", "melt and quench of the insulator on the channel with PET-MAD, 10 runs (240 atoms): 676 to 1,256 s each on 16 vCPUs (AMD EPYC, Intel Xeon).", "r²SCAN relaxation of the stack in our DFT code, 10 runs (240 atoms): 362 to 948 s each on 16 vCPUs (AMD EPYC, Intel Xeon)."]}